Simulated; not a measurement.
{"formula": "Y2HfO5", "space_group": "C2/c", "property": "infrared spectrum", "method": {"name": "r²SCAN, from the harmonic vibrations at Γ and the Born charges", "program": "dft", "known_error": "In our tests of r²SCAN on 200 measured infrared and Raman lines of 41 crystals, half of the frequencies were within 1.6% and nine in ten within 7%, soft ones worst, but no intensity was compared with a measurement."}, "notes": ["By symmetry, the optical modes are 10Ag + 11Bg, seen in Raman spectra alone; and 12Au + 12Bu, seen in infrared spectra alone.", "Only a few kinds of bond are examined in naming a mode's motion, so it may also stretch others.", "The lines are at their harmonic, transverse frequencies. Stability away from Γ wasn't calculated. Intensities are areas, averaged over directions and for a mole of the formula as it's written. A relative one has the largest as 100, and is null where symmetry forbids the line. Brackets give the direction of the field that is absorbed. Only the main shares of the kinetic energy are given.", "The values leave out spin–orbit coupling.", "The remaining notes are on the crystal's structure and ground state.", "The gap in r²SCAN is typically 20 to 30% too narrow, by our tests."], "caution": "Some of these results are doubtful; see the notes after them.", "structure": {"cell": {"a": 11.781, "b": 5.483, "c": 7.63, "beta": 113.63}, "sites": [["Y", "8f", 0.1397, 0.4939, 0.2527], ["Hf", "4a", 0, 0, 0], ["O", "4e", 0, 0.1773, 0.25], ["O", "8f", 0.0747, 0.3261, 0.9573], ["O", "8f", 0.174, 0.1541, 0.6461]], "relaxed_in": "r²SCAN", "starting_structure": "a calculated one from the Materials Project"}, "values": {"infrared_active_lines": 24, "strongest_line_cm-1": 360, "its_intensity_km_per_mol": 1231, "total_intensity_km_per_mol": 7968, "highest_polar_longitudinal_frequency_cm-1": 708, "lines": [{"frequency_cm-1": 97, "symmetry": "Bu (⊥ b)", "relative_intensity": 1, "raman_active": false, "kinetic_energy": "Hf 59%, Y 37%"}, {"frequency_cm-1": 99, "symmetry": "Ag", "relative_intensity": null, "raman_active": true, "kinetic_energy": "Y 84%, O 16%"}, {"frequency_cm-1": 106, "symmetry": "Au (∥ b)", "relative_intensity": 5, "raman_active": false, "kinetic_energy": "Hf 69%, O 22%"}, {"frequency_cm-1": 108, "symmetry": "Bg", "relative_intensity": null, "raman_active": true, "kinetic_energy": "Y 53%, O 47%"}, {"frequency_cm-1": 127, "symmetry": "Bu (⊥ b)", "relative_intensity": 3, "raman_active": false, "kinetic_energy": "Hf 49%, Y 36%"}, {"frequency_cm-1": 142, "symmetry": "Au (∥ b)", "relative_intensity": 5, "raman_active": false, "kinetic_energy": "Y 38%, Hf 33%, O 30%"}, {"frequency_cm-1": 151, "symmetry": "Bg", "relative_intensity": null, "raman_active": true, "kinetic_energy": "Y 77%, O 23%"}, {"frequency_cm-1": 166, "symmetry": "Ag", "relative_intensity": null, "raman_active": true, "kinetic_energy": "Y 94%"}, {"frequency_cm-1": 167, "symmetry": "Au (∥ b)", "relative_intensity": 0, "raman_active": false, "kinetic_energy": "Hf 44%, Y 41%"}, {"frequency_cm-1": 178, "symmetry": "Bu (⊥ b)", "relative_intensity": 30, "raman_active": false, "kinetic_energy": "O 65%, Y 18%, Hf 17%"}, {"frequency_cm-1": 187, "symmetry": "Bu (⊥ b)", "relative_intensity": 10, "raman_active": false, "kinetic_energy": "Y 36%, Hf 36%, O 28%"}, {"frequency_cm-1": 187, "symmetry": "Au (∥ b)", "relative_intensity": 18, "raman_active": false, "kinetic_energy": "O 40%, Y 35%, Hf 25%"}, {"frequency_cm-1": 212, "symmetry": "Bu (⊥ b)", "relative_intensity": 39, "raman_active": false, "kinetic_energy": "O 62%, Y 29%", "motion": "stretches Y–O"}, {"frequency_cm-1": 218, "symmetry": "Ag", "relative_intensity": null, "raman_active": true, "kinetic_energy": "Y 64%, O 36%"}, {"frequency_cm-1": 224, "symmetry": "Bg", "relative_intensity": null, "raman_active": true, "kinetic_energy": "Y 81%, O 19%"}, {"frequency_cm-1": 234, "symmetry": "Au (∥ b)", "relative_intensity": 27, "raman_active": false, "kinetic_energy": "O 79%"}, {"frequency_cm-1": 237, "symmetry": "Bu (⊥ b)", "relative_intensity": 8, "raman_active": false, "kinetic_energy": "Y 41%, Hf 35%, O 24%"}, {"frequency_cm-1": 248, "symmetry": "Ag", "relative_intensity": null, "raman_active": true, "kinetic_energy": "O 78%, Y 22%"}, {"frequency_cm-1": 258, "symmetry": "Au (∥ b)", "relative_intensity": 17, "raman_active": false, "kinetic_energy": "Hf 54%, Y 29%, O 16%"}, {"frequency_cm-1": 266, "symmetry": "Bg", "relative_intensity": null, "raman_active": true, "kinetic_energy": "Y 62%, O 38%"}, {"frequency_cm-1": 296, "symmetry": "Bg", "relative_intensity": null, "raman_active": true, "kinetic_energy": "O 86%"}, {"frequency_cm-1": 305, "symmetry": "Au (∥ b)", "relative_intensity": 12, "raman_active": false, "kinetic_energy": "Y 82%"}, {"frequency_cm-1": 331, "symmetry": "Bu (⊥ b)", "relative_intensity": 39, "raman_active": false, "kinetic_energy": "O 92%", "motion": "stretches Y–O"}, {"frequency_cm-1": 344, "symmetry": "Au (∥ b)", "relative_intensity": 94, "raman_active": false, "kinetic_energy": "O 90%", "motion": "stretches Y–O"}, {"frequency_cm-1": 346, "symmetry": "Ag", "relative_intensity": null, "raman_active": true, "kinetic_energy": "O 79%, Y 21%"}, {"frequency_cm-1": 360, "symmetry": "Bu (⊥ b)", "relative_intensity": 100, "raman_active": false, "kinetic_energy": "O 88%", "motion": "stretches Y–O"}, {"frequency_cm-1": 378, "symmetry": "Bg", "relative_intensity": null, "raman_active": true, "kinetic_energy": "O 95%"}, {"frequency_cm-1": 388, "symmetry": "Ag", "relative_intensity": null, "raman_active": true, "kinetic_energy": "O 92%", "motion": "stretches Y–O"}, {"frequency_cm-1": 402, "symmetry": "Au (∥ b)", "relative_intensity": 32, "raman_active": false, "kinetic_energy": "O 94%", "motion": "stretches Y–O"}, {"frequency_cm-1": 413, "symmetry": "Bu (⊥ b)", "relative_intensity": 83, "raman_active": false, "kinetic_energy": "O 92%", "motion": "stretches Hf–O and Y–O"}, {"frequency_cm-1": 423, "symmetry": "Bg", "relative_intensity": null, "raman_active": true, "kinetic_energy": "O 98%", "motion": "stretches Y–O"}, {"frequency_cm-1": 448, "symmetry": "Ag", "relative_intensity": null, "raman_active": true, "kinetic_energy": "O 97%", "motion": "stretches Y–O"}, {"frequency_cm-1": 464, "symmetry": "Au (∥ b)", "relative_intensity": 0, "raman_active": false, "kinetic_energy": "O 97%", "motion": "stretches Hf–O and Y–O"}, {"frequency_cm-1": 465, "symmetry": "Bu (⊥ b)", "relative_intensity": 53, "raman_active": false, "kinetic_energy": "O 97%", "motion": "stretches Hf–O"}, {"frequency_cm-1": 482, "symmetry": "Ag", "relative_intensity": null, "raman_active": true, "kinetic_energy": "O 98%", "motion": "stretches Y–O"}, {"frequency_cm-1": 493, "symmetry": "Au (∥ b)", "relative_intensity": 14, "raman_active": false, "kinetic_energy": "O 96%", "motion": "stretches Y–O"}, {"frequency_cm-1": 507, "symmetry": "Bu (⊥ b)", "relative_intensity": 33, "raman_active": false, "kinetic_energy": "O 97%", "motion": "stretches Y–O and Hf–O"}, {"frequency_cm-1": 514, "symmetry": "Bg", "relative_intensity": null, "raman_active": true, "kinetic_energy": "O 100%", "motion": "stretches Hf–O"}, {"frequency_cm-1": 535, "symmetry": "Bg", "relative_intensity": null, "raman_active": true, "kinetic_energy": "O 97%", "motion": "stretches Hf–O and Y–O"}, {"frequency_cm-1": 536, "symmetry": "Ag", "relative_intensity": null, "raman_active": true, "kinetic_energy": "O 98%", "motion": "stretches Y–O and Hf–O"}, {"frequency_cm-1": 553, "symmetry": "Bg", "relative_intensity": null, "raman_active": true, "kinetic_energy": "O 98%", "motion": "stretches Y–O"}, {"frequency_cm-1": 597, "symmetry": "Bu (⊥ b)", "relative_intensity": 15, "raman_active": false, "kinetic_energy": "O 99%", "motion": "stretches Y–O"}, {"frequency_cm-1": 607, "symmetry": "Au (∥ b)", "relative_intensity": 8, "raman_active": false, "kinetic_energy": "O 98%", "motion": "stretches Y–O"}, {"frequency_cm-1": 670, "symmetry": "Ag", "relative_intensity": null, "raman_active": true, "kinetic_energy": "O 100%", "motion": "stretches Hf–O and Y–O"}, {"frequency_cm-1": 717, "symmetry": "Bg", "relative_intensity": null, "raman_active": true, "kinetic_energy": "O 99%", "motion": "stretches Hf–O"}]}, "ground_state": {"method": "r²SCAN", "program": "dft", "energy_above_hull_meV_per_atom": 65, "magnetic_order": "none"}, "notes_on_the_results": {"notes": ["The second strongest line, at 344 cm⁻¹, is 94% as strong as the strongest, so a small error could make them change places.", "The Born charges, as means over directions and each element's atoms, are 3.78 for Y, 5.21 for Hf and −2.55 for O. A line's dipole needn't follow from the mean Born charges, since their principal values run from −3.60 to −1.38 for O.", "The remaining notes are on the crystal's structure and ground state.", "Another structure of this formula, one from the Materials Project in space group Pnma, lies 33 meV per atom below the crystal."]}, "run_times": {"this_property": ["r²SCAN DFPT Γ-point phonons, permittivity and Born charges with their ground state (16 atoms, 45 k-points, further k-points of its own for the field's response): 45 s on 16 vCPUs (Intel Xeon)."]}}